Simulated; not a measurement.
{"formula": "Ca2Fe3O8", "space_group": "P-1", "property": "electric field gradients and quadrupole couplings", "method": {"name": "r²SCAN+U (U = 2.5 eV on Fe)", "program": "dft", "known_error": "In our tests on 74 crystals, none a known magnet or with a U, 83 quadrupole couplings lay typically 10% from the measured ones, but small ones can be far off, and in four salts with nearly degenerate d orbitals Fe's Mössbauer splittings were mostly 1.6 to 3 times too large."}, "notes": ["The gradients are for atoms at rest. Vzz is the tensor's principal value of largest size. A coupling is the size of eQVzz/h, for the isotope's tabulated quadrupole moment Q (Stone, IAEA, INDC(NDS)-0833, 2021). A site's number counts its element's sites in the structure's order.", "The gradients are those of the magnetic state, whose order, uneven filling of the orbitals or slight distortion can give a site a gradient or an asymmetry that the structure's symmetry forbids. Where it makes a site's atoms differ, the largest is given. An NQR line leaves out the hyperfine field of that order, which would split it.", "The remaining notes are on the crystal's structure and ground state.", "r²SCAN+U can choose the wrong magnetic order, or give one to a crystal that really has none."], "caution": "Some of these results are doubtful; see the notes after them.", "values": {"sites": {"Ca": {"Vzz_1e21_V_per_m2": -2.53, "asymmetry": 0.12, "isotope": "43Ca", "quadrupole_coupling_size_MHz": 2.5, "highest_NQR_line_MHz": 0.535}, "Fe1": {"Vzz_1e21_V_per_m2": -1.71, "asymmetry": 0.07}, "Fe2": {"Vzz_1e21_V_per_m2": 4.24, "asymmetry": 0.32}, "O1": {"Vzz_1e21_V_per_m2": -8.16, "asymmetry": 0.7, "Vzz_axis": "at 88° to its shortest bond (to Fe)", "isotope": "17O", "quadrupole_coupling_size_MHz": 5.05, "highest_NQR_line_MHz": 1.4}, "O2": {"Vzz_1e21_V_per_m2": 9.44, "asymmetry": 0.65, "Vzz_axis": "at 15° to its shortest bond (to Fe)", "isotope": "17O", "quadrupole_coupling_size_MHz": 5.84, "highest_NQR_line_MHz": 1.64}, "O3": {"Vzz_1e21_V_per_m2": -6.09, "asymmetry": 0.86, "Vzz_axis": "at 83° to its shortest bond (to Fe)", "isotope": "17O", "quadrupole_coupling_size_MHz": 3.77, "highest_NQR_line_MHz": 1.02}, "O4": {"Vzz_1e21_V_per_m2": -4.76, "asymmetry": 0.74, "Vzz_axis": "at 87° to its shortest bond (to Fe)", "isotope": "17O", "quadrupole_coupling_size_MHz": 2.95, "highest_NQR_line_MHz": 0.814}}}, "structure": {"cell": {"a": 4.877, "b": 6.121, "c": 6.296, "alpha": 118.94, "beta": 107.22, "gamma": 90.92}, "sites": [["Ca", "2i", 0.1618, 0.7236, 0.4462], ["Fe", "1a", 0, 0, 0], ["Fe", "2i", 0.4938, 0.2711, 0.004], ["O", "2i", 0.0849, 0.1025, 0.7912], ["O", "2i", 0.0965, 0.6861, 0.8013], ["O", "2i", 0.3928, 0.1178, 0.1958], ["O", "2i", 0.4844, 0.6276, 0.2281]], "relaxed_in": "r²SCAN+U (U = 2.5 eV on Fe)", "starting_structure": "a calculated one from the Materials Project"}, "ground_state": {"method": "r²SCAN+U", "program": "dft", "energy_above_hull_meV_per_atom": 67, "magnetic_order": "antiferromagnetic"}, "notes_on_the_results": {"notes": ["By Löwdin's projections, O1's p orbital along the axis of Vzz holds 1.79 electrons, and the two across it 1.60 each on average; O2's p orbital along the axis of Vzz holds 1.51 electrons, and the two across it 1.75 each on average; O3's p orbital along the axis of Vzz holds 1.76 electrons, and the two across it 1.61 each on average. These counts move charge from anions to cations, so they compare only between sites with like neighbours, and to about 0.03 electron. In our tests such counts followed large changes of a gradient, but not always those of about 10%.", "At Ca, Fe1 and Fe2, a coarser mesh of k-points may change the gradient by up to a quarter, or by 0.04 × 10²¹ V/m² where it is small.", "Where the asymmetry is near 1, Vzz's sign and axis say little.", "The remaining notes are on the crystal's structure and ground state.", "The crystal's relaxation began in space group C2/m with 13 atoms in the primitive cell, and didn't keep that symmetry.", "Another structure of this formula, one from the Materials Project in space group P-1 too, with much the same sites but 2% smaller in volume, lies 13 meV per atom below the crystal.", "The electrons with a U may settle in several states, and this is the lowest that a search found in this cell.", "The ground state's Fermi level lies about 0.2 eV below a gap of about 0.4 eV, with 2 holes between them for every 26 atoms.", "The crystal comes out as a metal with its U, which suits insulators: a U favours moments, and an order of charges or orbitals that would open a gap can be missed."]}, "run_times": {"this_property": ["r²SCAN+U single point with electric field gradients, 2 runs (26 atoms, spin-polarised): 67 s (168 k-points) and 2.2 min (360 k-points) on 16 vCPUs (AMD EPYC).", "r²SCAN+U single point (26 atoms, 300 k-points, spin-polarised): 2.7 min on 16 vCPUs (AMD EPYC).", "Together these used 96 vCPU-minutes."]}}